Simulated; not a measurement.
{"formula": "MoSeS", "space_group": "P-6m2", "property": "dielectric response", "method": {"name": "r²SCAN perturbation theory for the field, and r²SCAN+rVV10 finite displacements for the vibrations, at 0 K", "program": "dft"}, "notes": ["In our tests on crystals that have gaps under 1.5 eV and no Pb or Bi, the electronic permittivity was up to 40% off.", "The indices and the reflectance, at normal incidence, hold well below the gap and above the vibrations, and the polarisability is by Clausius and Mossotti's relation. A single permittivity is a mean over directions, and the single index and the reflectance follow from the mean electronic permittivity. The principal indices are listed lowest first, and the birefringence is their spread.", "Tensors have x along a and y in the plane of a and b, and a Born tensor is that of the atom at its site's listed position, with a row for each direction of the field. An element's sites are numbered in the structure's order.", "The listed frequencies are harmonic, at Γ and transverse, with each degenerate set given once. Stability away from Γ wasn't calculated.", "The static permittivity is for a cell that keeps its shape, so it leaves out any part from a piezoelectric strain."], "caution": "Some of these results are doubtful; see the notes after them.", "values": {"static_permittivity": 12.7, "electronic_permittivity": 12.5, "ionic_permittivity": 0.21, "refractive_index": 3.53, "principal_refractive_indices": [2.524, 3.942, 3.942], "birefringence": 1.418, "reflectance_below_the_gap": 0.312, "electronic_polarisability_Å3_per_formula_unit": 11.0, "static_permittivity_tensor": [[15.8, 0, 0], [0, 15.8, 0], [0, 0, 6.42]], "electronic_permittivity_tensor": [[15.5, 0, 0], [0, 15.5, 0], [0, 0, 6.37]], "born_charges_e": [{"site": "Mo1", "mean": -0.74, "tensor": [[-0.79, 0, 0], [0, -0.79, 0], [0, 0, -0.64]]}, {"site": "Mo2", "mean": -1.36, "tensor": [[-1.71, 0, 0], [0, -1.71, 0], [0, 0, -0.66]]}, {"site": "Se", "mean": 0.67, "tensor": [[0.85, 0, 0], [0, 0.85, 0], [0, 0, 0.3]]}, {"site": "S", "mean": 0.38, "tensor": [[0.4, 0, 0], [0, 0.4, 0], [0, 0, 0.35]]}], "infrared_active_frequencies_cm-1": [28, 49, 292, 360, 372, 460], "permittivity_that_each_adds": [0.0, 0.0, 0.16, 0.01, 0.03, 0.01], "other_optical_frequencies_cm-1": [171, 247, 279, 409], "highest_polar_longitudinal_frequency_cm-1": 461}, "measured": ["Measured on MoSSe (Janus 2H-type monolayer, P3m1): highest zone-centre phonon 441 cm⁻¹ (monolayer, 298 K, Raman).", "Measured on MoSSe (P3m1): highest zone-centre phonon 442 cm⁻¹ (film, 1 layer, 10 K, Raman)."], "structure": {"cell": {"a": 3.237, "c": 12.767}, "sites": [["Mo", "1a", 0, 0, 0], ["Mo", "1d", "1/3", "2/3", 0.5], ["Se", "2g", 0, 0, 0.3683], ["S", "2h", "1/3", "2/3", 0.1203]], "relaxed_in": "r²SCAN+rVV10", "starting_structure": "a calculated one from the Materials Project"}, "ground_state": {"method": "r²SCAN+rVV10", "program": "dft", "energy_above_hull_meV_per_atom": 13, "magnetic_order": "none"}, "notes_on_the_results": {"notes": ["The least direct gap is only 0.85 eV in r²SCAN, whose gaps are usually too narrow, so the electronic permittivity and the figures that follow from it may be too large. In our tests r²SCAN's ε∞ was 7% above measurement in GaAs, but 29% in Cu₂O, whose band edge has d states.", "Of the 0.21 that the ions add to the mean permittivity, 0.16 comes from the vibration at 292 cm⁻¹ (kinetic energy 62% Mo and 38% Se) and 0.03 from that at 372 cm⁻¹ (60% S and 40% Mo). The polar vibrations' mean frequency, weighted by what each adds and taken over inverse squares, is 308 cm⁻¹. That leaves out those under 292 cm⁻¹, which together add under 0.01.", "The lowest optical vibration's kinetic energy is 52% Mo, 24% S and 24% Se, and the highest one's 60% S and 40% Mo.", "The remaining notes are on the crystal's structure and ground state.", "The crystal's relaxation moved far from the starting structure.", "The crystal's relaxation began in space group Amm2 with 6 atoms in the primitive cell, and ended within 0.03 Å of the higher symmetry of space group P-6m2.", "At its size, the gap in r²SCAN+rVV10 is typically 20 to 40% too narrow, by our tests, and can be under half the real one."], "on_the_method": {"known_error": "In our tests against measurements, in r²SCAN, electronic permittivities over 5, in transition metals' compounds, were typically 16% too high (12 crystals), and static ones under 20 in those compounds were 13% off (10, mostly measured at room temperature)."}}, "run_times": {"this_property": ["r²SCAN+rVV10 finite-difference Γ-point phonons with their ground state (6 atoms, 200 k-points): 51 s on 16 vCPUs (AMD EPYC).", "r²SCAN DFPT permittivity and Born charges with their ground state (6 atoms, 200 k-points, further k-points of its own for the field's response): 27 s on 16 vCPUs (AMD EPYC).", "Together these used 21 vCPU-minutes."]}}